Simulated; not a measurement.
{"formula": "AuAl2", "space_group": "Fm-3m", "property": "dilute substitutional solute", "of": {"solute": "S"}, "method": {"name": "r²SCAN supercell, relaxed in a fixed cell and corrected for its strain", "program": "dft", "known_error": "In pure non-magnetic metals, plain r²SCAN missed 22 measured heats of solution by 0.13 eV on average and up to 0.5, 32 changes of volume by 0.6 Å³ and up to 3.8, with transition metals' the worst, and 18 bindings with a vacancy by 0.07 eV and up to 0.2, and all three heats at saturation were 0.3 to 0.7 eV too high; no compound was checked."}, "notes": ["One atom of S took the place of one of Au or Al in a supercell of 48 atoms that repeats every 10.4 Å, and the atoms were relaxed in the fixed cell. Each of two unlike sites was calculated.", "The values leave out spin–orbit coupling."], "structure": {"cell": {"a": 6.01}, "sites": [["Au", "4a", 0, 0, 0], ["Al", "8c", 0.25, 0.25, 0.25]], "relaxed_in": "r²SCAN", "starting_structure": "a measured one from the Crystallography Open Database"}, "values": {"replaces": "Au", "heat_of_solution_from_its_element_eV": -0.23, "chemical_potential_of_the_replaced_atom_for_that_heat_from_its_element_eV": -1.45, "heat_of_solution_at_saturation_eV": 1.84, "change_of_volume_Å3_per_solute_atom": 0.0, "strongest_binding_with_a_neighbouring_vacancy_eV": 0.83, "that_vacancy_is_of": "Al"}, "ground_state": {"method": "r²SCAN", "program": "dft", "energy_above_hull_meV_per_atom": 0, "magnetic_order": "none"}, "notes_on_the_results": {"notes": ["Its heat of solution on Au is −0.23 eV, counted from orthorhombic S₈ (space group Fddd), so dissolving it gives off heat. That is for the growth of the host that favours the solute most, with a chemical potential, counted from the element at 0 K, of −1.45 eV for Au, in equilibrium with elemental Al. The heat would be 0.85 eV on Al, in the growth that favours each. So those differences needn't be site preferences. The S prefers the site of Au to that of Al by 1.71 eV where the host is grown poorest in Au, and the site of Al to that of Au by 0.18 eV where it is poorest in Al. At saturation the heat on Au is 1.84 eV, with chemical potentials, counted from the elements at 0 K, of −2.07 eV for S and −1.45 eV for Au, in equilibrium with elemental Al and solid Al₂S₃ from the Materials Project. The higher the heat at saturation, the less dissolves.", "With the S on Au, relaxing moves the nearest atoms: 8 Al by 0.10 Å outwards. The S stays on the site, and as nearest neighbours has 8 Al at 2.70 Å. By the cell's stress and the host's bulk modulus, each atom of S would hardly change the crystal's volume, by 0.0 Å³. This state has no moments, and no run started with one on the solute.", "On Al the S would change the volume by +3.4 Å³, and has 4 Au at 2.67 Å and 6 Al at 3.05 Å.", "Its binding energy with a vacancy of Al at 2.60 Å is 0.83 eV, so they attract. There the S, which is on Au, moves 0.10 Å away from the empty site. With other neighbours it is 0.11 eV for Au at 4.25 Å. Each is counted from the solute and the vacancy in cells of their own, with every cell corrected for its strain. A lone vacancy takes 1.44 eV on Au and 1.89 eV on Al, in the growth for which the heat of solution is given. The vacancies' order may differ at other chemical potentials. No other form of a vacancy was sought, such as one in which another element's atom has moved in or two neighbours have bonded, and that can be much cheaper. A vacancy of Al is rare on its own, as it takes over 0.3 eV more than the cheapest. But at its best place beside the S it's cheaper than any lone vacancy, and no other there is over 0.3 eV cheaper still, so its binding counts.", "No site between the atoms was calculated. Each cell without a vacancy was relaxed again after the S had been pushed 0.3 Å off its place, so that no symmetry could hold it. That gained no more than 0.02 eV. The cells with a vacancy kept their starting symmetry. A lower form may still have been missed. Zero-point motion and the entropy of vibrations are left out."]}, "run_times": {"this_property": ["Choice of a supercell: 4 s on 16 vCPUs (Intel Xeon).", "r²SCAN single point, 3 runs (3 atoms, 3,456 k-points): 5 to 6 s each on 4 vCPUs (AMD EPYC), summing to 17 s.", "r²SCAN single point, 6 runs (6×6×6 k-mesh): from 21 s (48 atoms) to 97 s (47 atoms) on 16 vCPUs (AMD EPYC), summing to 4.5 min.", "r²SCAN relaxation in a fixed cell, 14 runs (3×3×3 k-mesh): from 10 s (48 atoms, 4 steps) to 2.5 min (48 atoms, 5 steps) on 16 vCPUs, summing to 8.5 min.", "Together these used 3.5 vCPU-hours.", "Its runs, timed or not, include those on the perfect crystal, but not any shared ones behind its elements' energies and its competing phases."]}}